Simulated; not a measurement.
{"formula": "Na3Ca3AlSb4", "space_group": "P6_3mc", "property": "piezoelectric response", "method": {"name": "r²SCAN+rVV10, from the Berry phases and stresses of strained cells, the Born charges and the vibrations at Γ, at 0 K, with the response to a field in r²SCAN", "program": "dft", "known_error": "In our tests of r²SCAN on three crystals like wurtzite, d₃₃ was 2 to 20% from the measured one, and a soft crystal's coefficients, or those whose electrons' and atoms' parts largely cancel, can be much further off."}, "notes": ["The coefficients are the independent ones of one domain, in Voigt's notation, with x along a and y in the plane of a and b. e is for a held strain, and d for a free crystal. Both change sign in the inverted crystal.", "The values leave out spin–orbit coupling.", "The remaining notes are on the crystal's structure and ground state.", "Without spin–orbit coupling, a narrow gap in r²SCAN+rVV10 of a compound of Sb, Te, Hg or Tl can be too wide as well as too narrow."], "values": {"largest_longitudinal_e_C_per_m2": 0.59, "largest_longitudinal_d_pC_per_N": 14.7, "largest_shear_d_pC_per_N": 16.4, "size_of_hydrostatic_d_pC_per_N": 2.2, "largest_longitudinal_g_mV_m_per_N": 95.1, "largest_thickness_coupling_k2_percent": 4.1, "largest_shear_thickness_coupling_k2_percent": 3.9, "largest_clamped_film_e31f_C_per_m2": 0.46, "largest_harvesting_figure_GPa": 1.4, "e_C_per_m2": {"e15": 0.02, "e31": 0.26, "e33": -0.59}, "d_pC_per_N": {"d15": 1.4, "d31": 6.3, "d33": -14.7}, "elastic_constants_GPa": {"C11": 62.2, "C12": 23.4, "C13": 18.9, "C33": 56.1, "C44": 15.9}}, "structure": {"cell": {"a": 9.974, "c": 7.578}, "sites": [["Na", "6c", 0.1409, 0.8591, 0], ["Ca", "6c", 0.4791, 0.5209, 0.3227], ["Al", "2b", "1/3", "2/3", 0.6973], ["Sb", "2b", "1/3", "2/3", 0.0556], ["Sb", "6c", 0.1874, 0.8126, 0.5913]], "relaxed_in": "r²SCAN+rVV10", "starting_structure": "a measured one from the Crystallography Open Database"}, "ground_state": {"method": "r²SCAN+rVV10", "program": "dft", "energy_above_hull_meV_per_atom": 0, "magnetic_order": "none"}, "notes_on_the_results": {"notes": ["The longitudinal e is largest in size along c, at −0.59 C/m². Of that, −0.20 comes from the electrons with the atoms held, and −0.39 from the atoms' shifts, to which the vibration at 97 cm⁻¹ (80% Na and 14% Sb, by kinetic energy) gives −0.26.", "A plate's most nearly longitudinal thickness vibration has a coupling k² of up to 4.1%, with the plate's normal along c. Along it, the static permittivity with the cell held is 16.1, and the stiffness against stretching is 56 GPa. A shear thickness vibration's k² is up to 3.9%, with the normal along any direction 36° from c. Its motion is along (x, y, z) = (0.81, 0.00, −0.59) if the normal lies between x and z, with an e of 0.33 C/m² in size and a stiffness at zero field of 19.8 GPa. The static permittivity along that normal is 15.2.", "In a film that its substrate holds in the plane, the transverse coefficient e₃₁,f, which is the charge on its faces for a stretch in the plane, is up to 0.46 C/m² in size, with the film's normal along c. With that normal, e₃₁,f is +0.46 C/m² for any stretch in the plane. Of the +0.46, +0.14 comes from the electrons with the atoms held, and +0.32 from the atoms' shifts, to which the vibration at 143 cm⁻¹ (65% Ca and 29% Sb, by kinetic energy) gives +0.18. The harvesting figure e₃₁,f²/ε is up to 1.4 GPa, with the normal along c, where the film's relative permittivity is 16.8.", "In size, the largest longitudinal d is 14.7 pC/N, along c. The largest voltage coefficient g of a plate with electrodes on its faces, which is d over the free crystal's permittivity, both along its normal, is 95.1 mV m/N, along c. The largest shear coefficient of any cut is 16.4 pC/N in size, with the field along any direction 35° from c, and the shear in a plane that contains the field. The hydrostatic coefficient, which is the polarisation that an equal pressure on all sides gives, is 2.2 pC/N in size. For a field along the polar axis, in whichever sense gives the larger result, the least of the three principal strain coefficients is −6.3 pC/N."]}, "run_times": {"this_property": ["r²SCAN+rVV10 finite-difference Γ-point phonons with their ground state (22 atoms, 80 k-points): 6.3 min on 16 vCPUs (Intel Xeon).", "r²SCAN DFPT permittivity and Born charges with their ground state (22 atoms, 80 k-points, 252-point k-mesh for the density and further k-points of its own for the field's response): 2.2 min on 16 vCPUs (AMD EPYC).", "r²SCAN+rVV10 single point with Berry-phase polarisation, 5 runs (22 atoms, 150 k-points): 25 s to 2.1 min each on 16 vCPUs, summing to 5.2 min.", "Together these used 3.7 vCPU-hours."]}}